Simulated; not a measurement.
{"material": "monolayer Bi₂Te₃ on As(0001)", "family": "contacts to monolayer semiconductors", "design": {"channel": "Bi2Te3", "contact": "As", "face": null}, "system": "monolayer Bi₂Te₃ on As(0001)", "channel": "Bi₂Te₃", "contact": "As", "contact_structure": "arsenic type", "contact_face": "(0001)", "method": "One unstrained sheet on a slab of the contact, relaxed in r²SCAN+rVV10 by our DFT code, with 0.1 eV of Gaussian smearing, from a structure that the learned potential PET-MAD had chosen and relaxed. The Fermi level and the electrostatic potential are from r²SCAN+rVV10 single points in our DFT code. The work of separation is from r²SCAN+rVV10 single points on the whole and its two parts, in our DFT code. The free sheet's HSE06 band edges, from our DFT code, with spin–orbit shifts from HSE06 runs with and without the coupling in our DFT code, are placed by the electrostatic potential at the sheet's innermost atoms. The values are the cells' weighted mean. The check against measurements used spin–orbit shifts from r²SCAN+rVV10 in VASP, and wasn't repeated with the shifts that are used here.", "check_against_measurements": {"summary": "Against published spectra of 18 monolayers on clean conductors (such as those of Bruix et al.), hole barriers were 0.20 eV off (root mean square, and 0.64 at worst), and the change from one channel to another 0.13 eV off, while three monolayer transistors' electron barriers (Xing et al. and Liu et al.) were 0.16 to 0.63 eV under the calculated ones. The change from one contact to another is much less sure: in those spectra it was 0.23 eV off, no better than predicting no change (0.20), and in devices, mostly of thicker flakes that were calculated as one sheet, it was 0.34 eV off against 0.42, a gain that rests on one laboratory's series, with only 5 of 14 large calculated changes measured at half their size or more. One more measured contact gave no result, as its relaxation didn't settle. A later comparison, with one spectrum each of MoSSe, WSSe, PtTe₂, phosphorene, arsenene and PbI₂ (such as that of Sakano et al.), was worse: their hole barriers were 0.38 eV off (0.73 for phosphorene), and a change of channel 0.41 eV, against 0.73 for predicting none. Beyond those, only the dichalcogenides of Mo and W, PtSe₂, InSe and GaSe were compared. The other properties, the metallic compounds and most of the other contacts weren't.", "properties": {"electron barrier": {"bar": "missed, with an error of 0.23 eV in a change of contact in spectra, against 0.20 for predicting no change, though it met the bar in devices and, over all the spectra, for a change of channel", "least_change_taken_as_resolved": "0.45 eV"}, "hole barrier": {"bar": "missed, with an error of 0.23 eV in a change of contact in spectra, against 0.20 for predicting no change, though it met the bar in devices and, over all the spectra, for a change of channel", "least_change_taken_as_resolved": "0.45 eV"}}, "failed": {"a barrier's change between two contacts, against spectra": "an error in a change of 0.23 eV, against a bar of 0.40 and 0.20 for predicting no change, though it beat that against devices"}}, "limits": "This is an ideal, clean and static contact to an undoped sheet, unlike a metal that is evaporated straight onto one. The free sheet's edges are moved rigidly, which leaves out the contact's screening of the gap and the mixing of their states. Barriers read from transistors can be far lower. Only pure Fe, Co and Ni have spin, and no charge density wave is looked for, though a contact's free top layer can relax into one. The sheet can shift one thin slab's work function by up to about 0.3 eV.", "caution": "Some of these results are doubtful; see the notes after them.", "definitions": "The electron barrier is the sheet's conduction edge less the Fermi level, and the hole barrier the Fermi level less its valence edge. The spacing is between the two facing planes of atoms. The work of separation parts the two without letting either relax.", "free_sheet": {"structure": "quintuple layer", "lattice_A": [4.372, 4.372], "ionisation_energy_eV": 5.577, "electron_affinity_eV": 5.139}, "values": {"electron_barrier_eV": -0.721, "hole_barrier_eV": 1.158, "work_function_of_slab_underside_eV": 4.48, "vacuum_level_change_on_adding_sheet_eV": -0.052, "rigid_work_of_separation_J_per_m2": 0.258, "spacing_between_outer_planes_A": 3.33}, "cells": [{"contact_thickness": "6 planes", "contact_strains": [0.0073, 0.0073], "area_A2": 49.66, "weight": 0.5, "values": {"electron_barrier_eV": -0.735, "hole_barrier_eV": 1.172, "work_function_of_slab_underside_eV": 4.461, "vacuum_level_change_on_adding_sheet_eV": -0.047, "rigid_work_of_separation_J_per_m2": 0.256, "spacing_between_outer_planes_A": 3.341}, "largest_force_eV_per_A": 0.012, "structure_from_learned_potential": {"cell_A": [[-0.0, 7.573, 0.0], [-6.558, -3.786, 0.0], [0.0, 0.0, 33.815]], "symbols": ["Bi", "Bi", "Te", "Te", "Te", "Bi", "Bi", "Te", "Te", "Te", "Bi", "Bi", "Te", "Te", "Te", "As", "As", "As", "As", "As", "As", "As", "As", "As", "As", "As", "As", "As", "As", "As", "As", "As", "As", "As", "As", "As", "As", "As", "As"], "positions_A": [[-5.349, -0.468, 25.085], [-5.344, 2.06, 20.929], [-3.164, 0.818, 23.003], [-5.313, -0.478, 19.219], [-5.351, 2.062, 26.803], [-0.982, -0.468, 25.086], [-0.976, 2.063, 20.931], [1.189, 0.79, 23.006], [-1.021, -0.483, 19.229], [-0.981, 2.063, 26.803], [-3.165, 3.324, 25.084], [-3.166, 5.843, 20.978], [-0.961, 4.578, 23.004], [-3.16, 3.362, 19.212], [-3.167, 5.848, 26.815], [-0.034, 3.793, 15.794], [-3.284, 1.861, 15.798], [0.024, 0.014, 15.785], [-3.282, -1.893, 15.824], [-4.349, 3.783, 14.51], [-1.108, 5.694, 14.511], [-4.39, -0.019, 14.515], [-1.103, 1.891, 14.495], [-5.465, 1.893, 12.003], [-2.186, 3.786, 12.003], [-5.465, -1.893, 12.003], [-2.186, 0.0, 12.003], [-3.279, -1.893, 10.72], [-6.558, -3.786, 10.72], [-3.279, 1.893, 10.72], [-6.558, 0.0, 10.72], [-4.372, 3.786, 8.29], [-1.093, 5.68, 8.29], [-4.372, 0.0, 8.29], [-1.093, 1.893, 8.29], [-2.186, 0.0, 7.0], [-5.465, -1.893, 7.0], [-2.186, 3.786, 7.0], [-5.465, 1.893, 7.0]]}, "structure_after_dft": {"cell_A": [[-0.0, 7.573, 0.0], [-6.558, -3.786, 0.0], [0.0, 0.0, 33.815]], "symbols": ["Bi", "Bi", "Te", "Te", "Te", "Bi", "Bi", "Te", "Te", "Te", "Bi", "Bi", "Te", "Te", "Te", "As", "As", "As", "As", "As", "As", "As", "As", "As", "As", "As", "As", "As", "As", "As", "As", "As", "As", "As", "As", "As", "As", "As", "As"], "positions_A": [[-5.354, -0.471, 24.859], [-5.353, 2.054, 20.741], [-3.169, 0.812, 22.802], [-5.318, -0.488, 19.029], [-5.356, 2.055, 26.572], [-0.985, -0.471, 24.86], [-0.986, 2.058, 20.739], [1.182, 0.783, 22.805], [-1.024, -0.492, 19.036], [-0.985, 2.055, 26.569], [-3.171, 3.321, 24.859], [-3.171, 5.839, 20.785], [-0.966, 4.568, 22.803], [-3.17, 3.356, 19.022], [-3.171, 5.84, 26.578], [-0.023, 3.8, 15.683], [-3.282, 1.869, 15.686], [0.03, 0.015, 15.675], [-3.278, -1.889, 15.707], [-4.344, 3.784, 14.399], [-1.098, 5.702, 14.402], [-4.388, -0.013, 14.404], [-1.096, 1.895, 14.396], [-5.465, 1.893, 12.15], [-2.186, 3.786, 12.15], [-5.465, -1.893, 12.15], [-2.186, 0.0, 12.15], [-3.279, -1.893, 10.882], [-6.558, -3.786, 10.882], [-3.279, 1.893, 10.882], [-6.558, 0.0, 10.882], [-4.372, 3.786, 8.632], [-1.093, 5.68, 8.632], [-4.372, 0.0, 8.632], [-1.093, 1.893, 8.632], [-2.186, 0.0, 7.348], [-5.465, -1.893, 7.348], [-2.186, 3.786, 7.348], [-5.465, 1.893, 7.348]]}}, {"contact_thickness": "8 planes", "contact_strains": [0.0073, 0.0073], "area_A2": 49.66, "weight": 0.5, "values": {"electron_barrier_eV": -0.707, "hole_barrier_eV": 1.144, "work_function_of_slab_underside_eV": 4.499, "vacuum_level_change_on_adding_sheet_eV": -0.058, "rigid_work_of_separation_J_per_m2": 0.259, "spacing_between_outer_planes_A": 3.319}, "largest_force_eV_per_A": 0.007, "structure_from_learned_potential": {"cell_A": [[-0.0, 7.573, 0.0], [-6.558, -3.786, 0.0], [0.0, 0.0, 37.921]], "symbols": ["Bi", "Bi", "Te", "Te", "Te", "Bi", "Bi", "Te", "Te", "Te", "Bi", "Bi", "Te", "Te", "Te", "As", "As", "As", "As", "As", "As", "As", "As", "As", "As", "As", "As", "As", "As", "As", "As", "As", "As", "As", "As", "As", "As", "As", "As", "As", "As", "As", "As", "As", "As", "As", "As"], "positions_A": [[-10.061, 2.995, 29.188], [-10.057, 5.518, 25.078], [-7.862, 4.247, 27.107], [-10.073, 3.04, 23.328], [-10.065, 5.521, 30.92], [-5.688, 2.994, 29.188], [-5.693, 5.517, 25.036], [-3.504, 4.276, 27.107], [-5.655, 2.966, 23.326], [-5.691, 5.522, 30.909], [-7.88, 6.776, 29.192], [-7.876, 9.3, 25.031], [-5.706, 8.037, 27.104], [-7.906, 6.763, 23.313], [-7.877, 9.307, 30.908], [0.015, 3.798, 19.919], [-3.289, 1.886, 19.935], [-0.03, 0.011, 19.904], [-3.276, -1.931, 19.903], [-4.388, 3.762, 18.622], [-1.094, 5.673, 18.609], [-4.363, -0.007, 18.633], [-1.11, 1.912, 18.63], [-5.465, 1.893, 16.19], [-2.186, 3.786, 16.19], [-5.465, -1.893, 16.19], [-2.186, 0.0, 16.19], [-3.279, -1.893, 14.9], [-6.558, -3.786, 14.9], [-3.279, 1.893, 14.9], [-6.558, 0.0, 14.9], [-4.372, 3.786, 12.183], [-1.093, 5.68, 12.183], [-4.372, 0.0, 12.183], [-1.093, 1.893, 12.183], [-2.186, 0.0, 10.894], [-5.465, -1.893, 10.894], [-2.186, 3.786, 10.894], [-5.465, 1.893, 10.894], [-3.279, -1.893, 8.294], [-6.558, -3.786, 8.294], [-3.279, 1.893, 8.294], [-6.558, 0.0, 8.294], [-1.093, 1.893, 7.0], [-4.372, 0.0, 7.0], [-1.093, 5.68, 7.0], [-4.372, 3.786, 7.0]]}, "structure_after_dft": {"cell_A": [[-0.0, 7.573, 0.0], [-6.558, -3.786, 0.0], [0.0, 0.0, 37.921]], "symbols": ["Bi", "Bi", "Te", "Te", "Te", "Bi", "Bi", "Te", "Te", "Te", "Bi", "Bi", "Te", "Te", "Te", "As", "As", "As", "As", "As", "As", "As", "As", "As", "As", "As", "As", "As", "As", "As", "As", "As", "As", "As", "As", "As", "As", "As", "As", "As", "As", "As", "As", "As", "As", "As", "As"], "positions_A": [[-10.05, 3.007, 28.765], [-10.049, 5.531, 24.693], [-7.846, 4.254, 26.71], [-10.056, 3.051, 22.943], [-10.05, 5.53, 30.483], [-5.676, 3.005, 28.765], [-5.681, 5.531, 24.649], [-3.491, 4.29, 26.71], [-5.64, 2.98, 22.939], [-5.678, 5.529, 30.476], [-7.868, 6.788, 28.765], [-7.862, 9.312, 24.646], [-5.696, 8.044, 26.705], [-7.895, 6.772, 22.928], [-7.864, 9.315, 30.473], [0.02, 3.795, 19.621], [-3.284, 1.887, 19.64], [-0.027, 0.02, 19.605], [-3.277, -1.926, 19.604], [-4.389, 3.764, 18.334], [-1.088, 5.676, 18.329], [-4.355, -0.01, 18.34], [-1.107, 1.919, 18.336], [-5.465, 1.893, 16.074], [-2.186, 3.786, 16.074], [-5.465, -1.893, 16.074], [-2.186, 0.0, 16.074], [-3.279, -1.893, 14.808], [-6.558, -3.786, 14.808], [-3.279, 1.893, 14.808], [-6.558, 0.0, 14.808], [-4.372, 3.786, 12.573], [-1.093, 5.68, 12.573], [-4.372, 0.0, 12.573], [-1.093, 1.893, 12.573], [-2.186, 0.0, 11.307], [-5.465, -1.893, 11.307], [-2.186, 3.786, 11.307], [-5.465, 1.893, 11.307], [-3.279, -1.893, 9.046], [-6.558, -3.786, 9.046], [-3.279, 1.893, 9.046], [-6.558, 0.0, 9.046], [-1.093, 1.893, 7.765], [-4.372, 0.0, 7.765], [-1.093, 5.68, 7.765], [-4.372, 3.786, 7.765]]}}], "notes_on_the_results": {"notes": ["in the slab's own method the sheet's conduction edge lies at +0.07 eV from the Fermi level, so with 0.1 eV of smearing electrons enter that band and hold the Fermi level there; the electron barrier uses HSE06's edge with its spin–orbit shift, which lies at −0.79 eV from that one", "a negative electron barrier means that there is none, and its size is overstated, by up to 0.79 eV, since in the slab's own method, which has no spin–orbit coupling, that band begins to fill so much later"]}, "run_times": ["starting structure from the learned potential PET-MAD, 2 runs (39 to 47 atoms): 26 to 39 s each on 16 vCPUs (AMD EPYC).", "r²SCAN+rVV10 relaxation in our DFT code, 2 runs (39 to 47 atoms): 299 to 731 s each on 16 vCPUs (AMD EPYC).", "r²SCAN+rVV10 single point in our DFT code, 2 runs (39 to 47 atoms): 93 to 119 s each on 16 vCPUs (AMD EPYC).", "r²SCAN+rVV10 single points on the whole and its two parts in our DFT code, 2 runs (39 to 47 atoms): 131 to 155 s each on 16 vCPUs (AMD EPYC, Intel Xeon).", "HSE06 run on the free sheet of Bi₂Te₃ for its spin–orbit shifts, without the coupling, started from r²SCAN, in our DFT code (5 atoms): 61 s on 16 vCPUs (Intel Xeon).", "HSE06 run on the free sheet of Bi₂Te₃ for its spin–orbit shifts, with the coupling, started from r²SCAN, in our DFT code (5 atoms): 1,877 s on 16 vCPUs (Intel Xeon)."]}